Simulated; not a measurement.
{"formula": "Mg4P6ON12", "space_group": "I-43m", "property": "Seebeck coefficient against doping and temperature", "of": {"carriers": "electrons"}, "method": {"name": "Boltzmann equation at a constant relaxation time, on HSE06's bands with spin–orbit coupling, as our own script fitted them to its levels and r²SCAN's", "program": "The DFT code and BoltzTraP2 26.3.1", "known_error": "In our only tests with gaps over 1 eV in r²SCAN, on three oxides and TiCoSb, whose gaps reach 2.2 eV, it fell short of all 14 measured coefficients, typically by a third."}, "notes": ["BoltzTraP2 interpolated the bands from 71 k-points that symmetry leaves distinct, and misses further points near the edges by about 1 meV.", "Each mass is that of one parabolic band with as many electrons and the same conductivity or Seebeck coefficient.", "While one sign of carrier conducts, the coefficient depends on how the relaxation time changes with energy, and not on its length. The second set of values has scattering in proportion to the density of states, which in doped crystals missed measurements by more, nearly always falling short, and sometimes had the wrong sign.", "The highest power factor is sought among the dopings of 10¹⁷ to 10²¹ per cm³ that give the coefficient the carriers' own sign, and leave the Fermi level within 0.5 eV of the gap.", "Doping only moves the Fermi level in the static crystal's bands, which is crude at 10²¹ per cm³. Phonon drag and polarons are left out, and whether the crystal can be so doped or so heated isn't calculated.", "The remaining notes are on the crystal's structure and ground state.", "The gap in r²SCAN is typically 20 to 30% too narrow, by our tests."], "values": {"net_doping_per_cm3": [1e+18, 1e+19, 1e+20, 1e+21], "seebeck_coefficient_microvolt_per_K": {"300 K": [-433, -240, -85, -26], "600 K": [-526, -329, -150, -44], "900 K": [-584, -387, -200, -60]}, "seebeck_coefficient_with_scattering_by_density_of_states_microvolt_per_K": {"300 K": [-378, -190, -48, 49], "600 K": [-466, -271, -94, 45], "900 K": [-519, -322, -134, 27]}, "conductivity_over_relaxation_time_1e18_per_ohm_m_s": {"300 K": [0.042, 0.42, 3.8, 19], "600 K": [0.038, 0.37, 3.4, 17], "900 K": [0.031, 0.31, 2.8, 14]}, "fermi_level_above_the_conduction_band_bottom_eV": {"300 K": [-0.06, 0.0, 0.11, 0.39], "600 K": [-0.19, -0.07, 0.09, 0.35], "900 K": [-0.34, -0.16, 0.04, 0.32]}, "conductivity_mass_in_electron_masses": {"300 K": [0.66, 0.67, 0.74, 1.5], "600 K": [0.75, 0.75, 0.82, 1.7], "900 K": [0.91, 0.92, 1.0, 1.9]}, "seebeck_mass_in_electron_masses": {"300 K": [0.62, 0.63, 0.64, 0.87], "600 K": [0.64, 0.64, 0.66, 0.73], "900 K": [0.67, 0.68, 0.69, 0.67]}, "highest_power_factor_over_relaxation_time_1e10_W_per_m_K2_s": {"300 K": 3.1, "600 K": 7.7, "900 K": 12}, "doping_at_that_power_factor_per_cm3": {"300 K": 4e+19, "600 K": 1e+20, "900 K": 2e+20}, "seebeck_coefficient_at_that_power_factor_microvolt_per_K": {"300 K": -138, "600 K": -150, "900 K": -164}, "gap_of_these_bands_eV": 5.31}, "structure": {"cell": {"a": 8.091}, "sites": [["Mg", "8c", 0.1487, 0.1487, 0.1487], ["P", "12d", 0.25, 0.5, 0], ["O", "2a", 0, 0, 0], ["N", "24g", 0.139, 0.139, 0.4056]], "relaxed_in": "r²SCAN", "starting_structure": "a guess, made by putting other elements into another crystal's structure, and relaxing or resizing it with learned potentials"}, "ground_state": {"method": "r²SCAN", "program": "dft", "energy_above_hull_meV_per_atom": 0, "magnetic_order": "none"}, "notes_on_the_results": {"notes": ["The bands are r²SCAN's, corrected by a fit to HSE06's own levels at 34 k-points. Near the edges the fit misses a point that is left out of it by about 1 meV, on average.", "The bands have a gap of 5.31 eV, against a gap of 4.39 eV in r²SCAN with spin–orbit coupling.", "Within 0.3 eV of their bottom, the conduction bands have minima at Γ (one valley)."]}, "run_times": {"this_property": ["r²SCAN+SOC single point with band energies, 4 runs (23 atoms, 32 k-points): from 8 s (bands at 2 k-points) to 43 s (bands at 89 k-points) on 16 vCPUs (AMD EPYC), summing to 77 s.", "Gaussian-process model of a hybrid's correction to the bands, 3 runs: 1 to 2 s each on 4 vCPUs (AMD EPYC), summing to 4 s.", "HSE06+SOC single point with band energies, 3 runs (23 atoms, 3×3×3 k-mesh, light settings): from 88 s (bands at 9 k-points) to 1.9 min (bands at 12 k-points) on 32 vCPUs (AMD EPYC), summing to 4.9 min.", "BoltzTraP2, band interpolation and Boltzmann transport (23 atoms, 26 bands, 71 irreducible k-points): 11 s on 4 vCPUs (AMD EPYC).", "BoltzTraP2, band interpolation and search for valleys (23 atoms, 26 bands, 71 irreducible k-points): 4 s on 4 vCPUs (AMD EPYC).", "Together these used 3.0 vCPU-hours."]}}